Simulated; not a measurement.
{"material": "RuO₂ on BP(110)", "family": "semiconductors under one contact", "design": {"semiconductor": "BP", "face": "(110)", "contact": "RuO2"}, "name": "RuO₂ on BP(110)", "semiconductor": "BP", "semiconductor_face": "(110)", "contact": "RuO2", "contact_structure": "rutile type", "contact_space_group": "P4_2/mnm", "spin": "none, so any magnetic order is left out", "terminating_element": null, "segregated_element": null, "method": "Periodic cells of alternating semiconductor and contact, each with two interfaces and its own orientation of the contact, which takes the strain. The learned potential PET-MAD chose each cell's endings and arrangement. Our DFT code then relaxed all but the semiconductor's middle in r²SCAN (PAW, 480 eV). A barrier joins r²SCAN's Fermi level to the bulk's HSE06 band edges through the electrostatic potential in that middle, with spin–orbit coupling in the valence edge. It and the interface energy are means of the cell's two interfaces. The interface energy is against the bulk semiconductor and the strained contact, whose strain energy is the learned potential's, at the chemical potentials given, which are in the middle of any range that is left free, and against the pure element for any added atoms. That with no reservoir has each cell at the potentials that favour it least, of those that the two crystals allow. A relaxation has settled once its forces are under 0.12 eV/Å and the next step promises under 0.03 eV, or once they are under 0.35 eV/Å and two steps have gained under 0.03 eV.", "check_against_measurements": {"summary": "The calculated electron barriers were compared with 84 published values, for cleanly laid metals and a few silicides on 16 semiconductors, and their difference between two semiconductors under one contact was 0.42 eV off (root mean square), or 0.38 eV without two partly finished cases. Diamond, SiC, GaN and ZnO were then set aside, as their barriers had been 0.6 to 1.2 eV off in separate checks of changing the contact, and on the other eleven it was 0.30 eV off, against 0.58 eV for predicting none, with barriers that were 0.16 eV too low on average, and nearly 0.4 eV on ZnS, ZnTe and CdTe. The difference between two contacts on one III–V crystal was worse than predicting none, and so was that between two nitrides or other such compounds on Si or Ge. On Ge, counting a later comparison, six of the seven contacts that were calculated under 0.35 eV measure 0.49 to 0.60. The ordered alloys, InAs, GaSb, AlSb, AlP, BP, BAs, BeTe, CdSe, the polar faces of CdS, compound contacts on any of these but Si and Ge, hole barriers, interface energies and the effect of changing the face are unchecked.", "properties": {"electron barrier": {"bar": "missed, with an error in a change of 0.42 eV, against a bar of 0.40 and 1.50 for predicting no change, once two partly finished cases are counted", "least_change_taken_as_resolved": "0.45 eV"}}, "failed": {"a barrier's change between two contacts on one III–V crystal": "an error in a change of 0.22 eV, against a bar of 0.40 and 0.17 for predicting no change", "a barrier's change between two nitrides or other such compounds on Si or Ge": "an error in a change of 0.36 eV, against a bar of 0.40 and 0.26 for predicting no change"}}, "notes": ["every interface is clean and at 0 K; the search lets the outer 3 to 4 Å of each crystal mix, which for a reactive metal can take up most or all of the contact, as that may be only 11 Å thick", "the search is short and can miss the lowest arrangement, and the barriers have no image lowering or band bending", "the k-mesh is shifted to leave out the zone's centre, so states at a band's very edge aren't sampled; a negative barrier means that the Fermi level lies in the band, and its size is rough", "VASP supplied the band edges' small steps from the k-mesh to the true extrema, and the spin–orbit shift"], "caution": "Some of these results are doubtful; see the notes after them.", "electron_barrier_eV": 1.42, "hole_barrier_eV": 0.53, "hse06_band_gap_eV": 1.95, "interface_energy_J_per_m2": -2.66, "interface_energy_with_no_reservoir_J_per_m2": -0.74, "values_are": "means over the cells", "cells_without_a_result": 0, "barrier_standard_error_eV": 0.11, "barrier_standard_error_is": "from the difference between a cell's two interfaces", "chemical_potentials_against_the_elements_eV": {"B": -0.48, "P": -0.48, "Ru": -1.77, "O": -0.89}, "cells": [{"contact_face": "(100)", "contact_strains_percent": [3.1, 1.2], "area_angstrom2": 29.0, "formula": "B33O29P30Ru11", "electron_barrier_eV": 1.36, "hole_barrier_eV": 0.58, "interface_energy_J_per_m2": -2.72, "k_mesh": [6, 6, 1], "largest_force_eV_per_angstrom": 0.083, "relaxation_settled": true, "thickest_mixed_layer_angstrom": 1.2, "contact_atoms": 40, "contact_atoms_over_3.6_angstrom_from_the_semiconductors": 20, "structure_from_the_learned_potential": {"lattice_angstrom": [[3.205, 4.532, 0.0], [-3.205, 4.532, 0.0], [1.027, -0.113, 39.63]], "species": ["O", "O", "O", "O", "Ru", "Ru", "O", "O", "O", "B", "B", "O", "O", "B", "P", "B", "P", "B", "P", "B", "P", "B", "P", "P", "B", "B", "P", "B", "P", "B", "P", "B", "P", "B", "P", "B", "P", "B", "P", "B", "P", "B", "P", "B", "P", "B", "P", "B", "P", "B", "P", "B", "P", "B", "P", "B", "P", "B", "P", "B", "P", "P", "P", "B", "B", "B", "B", "P", "P", "P", "P", "B", "B", "O", "O", "O", "O", "B", "Ru", "O", "O", "O", "O", "Ru", "Ru", "O", "O", "O", "O", "Ru", "Ru", "O", "O", "O", "O", "Ru", "Ru", "O", "O", "O", "O", "Ru", "Ru"], "cartesian_positions_angstrom": [[-0.998, 7.22, -15.53], [-0.991, 2.626, -15.491], [0.542, 4.961, -15.116], [-2.572, 4.912, -15.03], [-1.014, 5.844, -14.288], [2.173, 5.71, -14.224], [0.63, 2.113, -13.292], [0.65, 6.577, -13.198], [1.805, 4.181, -13.048], [0.803, 3.372, -12.693], [0.866, 6.964, -11.902], [-0.107, 3.681, -11.708], [0.33, 8.102, -11.486], [-0.003, 4.517, -10.525], [1.605, 5.676, -10.522], [-3.088, 4.515, -10.455], [-1.557, 5.682, -10.363], [1.605, 6.78, -8.865], [0.003, 3.392, -8.852], [1.618, 2.271, -8.824], [0.006, 7.947, -8.788], [0.003, 4.525, -7.244], [1.605, 5.666, -7.236], [-1.594, 5.672, -7.212], [0.008, 0.006, -7.203], [1.608, 2.266, -5.608], [0.003, 7.935, -5.605], [-1.602, 2.264, -5.62], [0.003, 3.4, -5.623], [0.0, 0.0, -4.006], [-1.602, 5.665, -4.006], [0.0, 4.532, -4.006], [1.602, 5.665, -4.006], [1.602, 2.266, -2.403], [0.0, 7.931, -2.403], [1.602, 6.798, -2.403], [0.0, 3.399, -2.403], [3.205, 4.532, -0.801], [-1.602, 5.665, -0.801], [0.0, 4.532, -0.801], [1.602, 5.665, -0.801], [1.602, 2.266, 0.801], [0.0, 7.931, 0.801], [-1.602, 2.266, 0.801], [0.0, 3.399, 0.801], [0.0, 0.0, 2.403], [-1.602, 5.665, 2.403], [0.0, 4.532, 2.403], [1.602, 5.665, 2.403], [1.602, 2.266, 4.006], [0.0, 7.931, 4.006], [1.602, 6.798, 4.006], [0.0, 3.399, 4.006], [-0.002, -0.003, 5.615], [-1.605, 5.665, 5.613], [-0.003, 4.53, 5.613], [1.6, 5.662, 5.608], [-1.607, 2.261, 7.21], [-0.008, 3.396, 7.217], [1.598, 2.269, 7.219], [-0.002, 7.929, 7.223], [1.594, 5.651, 8.809], [-1.608, 5.664, 8.824], [-0.011, 4.527, 8.825], [-0.003, -0.005, 8.837], [1.586, 6.782, 10.392], [1.601, 2.287, 10.412], [-0.027, 3.379, 10.424], [0.002, 7.919, 10.444], [1.577, 5.625, 11.945], [-1.609, 5.678, 11.965], [-0.016, 4.51, 12.046], [-3.19, 4.529, 12.103], [1.51, 6.394, 13.266], [-1.694, 6.506, 13.35], [-0.019, 3.871, 13.366], [-0.002, 8.599, 13.408], [0.571, 2.758, 13.977], [-1.798, 3.364, 14.536], [0.007, 2.519, 15.191], [0.104, 7.058, 15.489], [-1.591, 4.788, 15.776], [1.663, 4.869, 15.918], [0.097, 5.651, 16.668], [0.025, 1.06, 16.697], [-1.594, 6.478, 17.551], [1.663, 6.476, 17.59], [0.037, 4.216, 18.013], [0.039, 8.742, 18.025], [1.63, 3.362, 18.867], [-1.566, 3.38, 18.888], [0.036, 2.533, 19.74], [0.031, 7.061, 19.738], [1.636, 4.79, 20.2], [-1.566, 4.797, 20.203], [0.036, 5.641, 21.055], [0.033, 1.107, 21.062], [-1.568, 6.48, 21.919], [1.638, 6.482, 21.916], [0.03, 4.211, 22.374], [0.042, 8.756, 22.384], [1.623, 3.38, 23.232], [-1.549, 3.373, 23.247]]}, "structure_relaxed_in_r2scan": {"lattice_angstrom": [[3.205, 4.532, 0.0], [-3.205, 4.532, 0.0], [1.059, -0.104, 39.635]], "species": ["O", "O", "O", "O", "Ru", "Ru", "O", "O", "O", "B", "B", "O", "O", "B", "P", "B", "P", "B", "P", "B", "P", "B", "P", "P", "B", "B", "P", "B", "P", "B", "P", "B", "P", "B", "P", "B", "P", "B", "P", "B", "P", "B", "P", "B", "P", "B", "P", "B", "P", "B", "P", "B", "P", "B", "P", "B", "P", "B", "P", "B", "P", "P", "P", "B", "B", "B", "B", "P", "P", "P", "P", "B", "B", "O", "O", "O", "O", "B", "Ru", "O", "O", "O", "O", "Ru", "Ru", "O", "O", "O", "O", "Ru", "Ru", "O", "O", "O", "O", "Ru", "Ru", "O", "O", "O", "O", "Ru", "Ru"], "cartesian_positions_angstrom": [[-1.028, 7.194, -15.567], [-1.006, 2.623, -15.5], [0.534, 4.955, -15.164], [-2.628, 4.906, -15.1], [-1.051, 5.814, -14.336], [2.143, 5.691, -14.265], [0.599, 2.077, -13.314], [0.621, 6.538, -13.214], [1.783, 4.149, -13.092], [0.807, 3.323, -12.701], [0.828, 6.922, -11.923], [-0.059, 3.6, -11.652], [0.287, 8.049, -11.466], [0.027, 4.477, -10.532], [1.603, 5.664, -10.526], [-3.117, 4.487, -10.475], [-1.557, 5.618, -10.329], [1.607, 6.771, -8.865], [-0.002, 3.383, -8.823], [1.622, 2.269, -8.824], [0.016, 7.937, -8.774], [0.002, 4.529, -7.231], [1.605, 5.663, -7.23], [-1.596, 5.665, -7.197], [0.008, 0.006, -7.2], [1.606, 2.271, -5.607], [0.003, 7.935, -5.599], [-1.602, 2.266, -5.619], [0.001, 3.4, -5.613], [0.0, 0.0, -4.006], [-1.602, 5.665, -4.006], [0.0, 4.532, -4.006], [1.602, 5.665, -4.006], [1.602, 2.266, -2.403], [0.0, 7.931, -2.403], [1.602, 6.798, -2.403], [0.0, 3.399, -2.403], [3.205, 4.532, -0.801], [-1.602, 5.665, -0.801], [0.0, 4.532, -0.801], [1.602, 5.665, -0.801], [1.602, 2.266, 0.801], [0.0, 7.931, 0.801], [-1.602, 2.266, 0.801], [0.0, 3.399, 0.801], [0.0, 0.0, 2.403], [-1.602, 5.665, 2.403], [0.0, 4.532, 2.403], [1.602, 5.665, 2.403], [1.602, 2.266, 4.006], [0.0, 7.931, 4.006], [1.602, 6.798, 4.006], [0.0, 3.399, 4.006], [-0.003, -0.0, 5.611], [-1.606, 5.667, 5.613], [-0.004, 4.532, 5.61], [1.599, 5.664, 5.608], [-1.61, 2.263, 7.209], [-0.01, 3.4, 7.216], [1.598, 2.273, 7.216], [-0.002, 7.935, 7.219], [1.596, 5.656, 8.808], [-1.61, 5.67, 8.819], [-0.012, 4.534, 8.821], [-0.003, 0.003, 8.827], [1.585, 6.784, 10.396], [1.6, 2.297, 10.41], [-0.03, 3.395, 10.424], [0.003, 7.936, 10.434], [1.57, 5.647, 11.961], [-1.617, 5.699, 11.964], [-0.026, 4.523, 12.061], [-3.19, 4.552, 12.102], [1.496, 6.388, 13.302], [-1.69, 6.508, 13.361], [-0.032, 3.862, 13.362], [0.005, 8.578, 13.384], [0.586, 2.765, 13.988], [-1.798, 3.377, 14.545], [0.013, 2.541, 15.205], [0.153, 7.059, 15.53], [-1.577, 4.811, 15.764], [1.681, 4.85, 15.896], [0.083, 5.641, 16.666], [0.028, 1.06, 16.679], [-1.593, 6.48, 17.559], [1.681, 6.47, 17.585], [0.058, 4.218, 17.994], [0.051, 8.738, 17.999], [1.647, 3.361, 18.858], [-1.555, 3.378, 18.874], [0.048, 2.527, 19.734], [0.04, 7.052, 19.727], [1.644, 4.784, 20.173], [-1.56, 4.792, 20.173], [0.044, 5.636, 21.032], [0.041, 1.101, 21.039], [-1.562, 6.472, 21.912], [1.644, 6.471, 21.909], [0.034, 4.208, 22.348], [0.05, 8.74, 22.343], [1.633, 3.371, 23.22], [-1.547, 3.359, 23.224]]}}, {"contact_face": "(111)", "contact_strains_percent": [2.1, 1.2], "area_angstrom2": 29.0, "formula": "B27O24P25Ru9", "electron_barrier_eV": 1.47, "hole_barrier_eV": 0.48, "interface_energy_J_per_m2": -2.6, "rough_electron_barriers_at_the_semiconductors_upper_and_lower_faces_from_the_field_in_its_middle_eV": [1.69, 1.24], "k_mesh": [6, 6, 1], "largest_force_eV_per_angstrom": 0.029, "relaxation_settled": true, "thickest_mixed_layer_angstrom": 2.5, "contact_atoms": 33, "contact_atoms_over_3.6_angstrom_from_the_semiconductors": 12, "structure_from_the_learned_potential": {"lattice_angstrom": [[3.205, 4.532, 0.0], [-3.205, 4.532, 0.0], [-2.479, 0.651, 32.723]], "species": ["O", "O", "O", "Ru", "O", "Ru", "B", "O", "O", "O", "O", "B", "P", "O", "B", "B", "P", "P", "P", "B", "B", "P", "B", "P", "B", "P", "B", "P", "B", "P", "B", "P", "B", "P", "B", "P", "B", "P", "B", "P", "B", "P", "B", "P", "B", "P", "B", "P", "B", "P", "B", "P", "B", "P", "P", "P", "B", "B", "P", "B", "B", "P", "O", "O", "O", "B", "Ru", "O", "O", "O", "Ru", "O", "Ru", "O", "O", "O", "Ru", "O", "Ru", "O", "O", "O", "Ru", "O", "Ru"], "cartesian_positions_angstrom": [[0.878, 5.17, -14.249], [-0.4, 7.697, -14.134], [-1.024, 3.197, -14.114], [0.908, 3.18, -13.953], [-2.382, 5.631, -13.599], [0.916, 6.748, -13.11], [-2.759, 5.088, -12.303], [2.225, 5.569, -12.015], [-2.438, 3.803, -11.933], [1.255, 3.077, -11.793], [-0.048, 5.796, -11.453], [1.297, 5.649, -11.004], [-1.635, 6.315, -11.008], [1.68, 5.732, -9.748], [1.595, 2.342, -8.964], [1.608, 6.769, -8.75], [-0.017, 3.381, -8.776], [0.006, 7.868, -8.741], [-1.597, 5.672, -7.32], [0.002, -0.003, -7.239], [0.004, 4.526, -7.233], [1.604, 5.653, -7.134], [1.602, 2.262, -5.659], [0.006, 7.935, -5.612], [-1.6, 2.268, -5.585], [-0.004, 3.406, -5.61], [0.0, 0.0, -4.006], [-1.602, 5.665, -4.006], [0.0, 4.532, -4.006], [1.602, 5.665, -4.006], [1.602, 2.266, -2.403], [0.0, 7.931, -2.403], [1.602, 6.798, -2.403], [0.0, 3.399, -2.403], [3.205, 4.532, -0.801], [-1.602, 5.665, -0.801], [0.0, 4.532, -0.801], [1.602, 5.665, -0.801], [1.602, 2.266, 0.801], [0.0, 7.931, 0.801], [-1.602, 2.266, 0.801], [0.0, 3.399, 0.801], [0.0, 0.0, 2.403], [-1.602, 5.665, 2.403], [0.0, 4.532, 2.403], [1.602, 5.665, 2.403], [1.602, 2.266, 4.006], [0.0, 7.931, 4.006], [1.602, 6.798, 4.006], [0.0, 3.399, 4.006], [0.015, -0.004, 5.609], [-1.605, 5.68, 5.623], [-0.019, 4.527, 5.61], [1.6, 5.642, 5.614], [0.022, 7.924, 7.2], [-0.031, 3.393, 7.201], [1.598, 2.301, 7.232], [1.599, 6.754, 7.232], [1.598, 5.502, 8.786], [-3.109, 4.509, 8.839], [-0.106, 4.512, 8.839], [-1.607, 5.806, 8.888], [-0.275, 3.71, 10.038], [0.266, 8.241, 10.04], [1.598, 6.312, 10.176], [-1.606, 3.263, 10.513], [1.599, 2.519, 10.974], [-1.604, 3.302, 11.936], [0.377, 1.381, 12.045], [-0.383, 5.915, 12.048], [1.6, 5.857, 12.188], [1.599, 3.914, 12.373], [-1.605, 4.859, 13.221], [1.604, 5.701, 14.106], [0.364, 8.267, 14.324], [-0.372, 3.738, 14.331], [1.599, 3.697, 14.327], [-1.607, 6.254, 14.542], [-1.61, 2.635, 15.428], [1.614, 3.478, 16.262], [0.365, 6.032, 16.514], [-0.374, 1.52, 16.525], [-1.611, 6.016, 16.524], [-1.62, 4.042, 16.794], [1.606, 4.918, 17.555]]}, "structure_relaxed_in_r2scan": {"lattice_angstrom": [[3.205, 4.532, 0.0], [-3.205, 4.532, 0.0], [-2.505, 0.547, 32.705]], "species": ["O", "O", "O", "Ru", "O", "Ru", "B", "O", "O", "O", "O", "B", "P", "O", "B", "B", "P", "P", "P", "B", "B", "P", "B", "P", "B", "P", "B", "P", "B", "P", "B", "P", "B", "P", "B", "P", "B", "P", "B", "P", "B", "P", "B", "P", "B", "P", "B", "P", "B", "P", "B", "P", "B", "P", "P", "P", "B", "B", "P", "B", "B", "P", "O", "O", "O", "B", "Ru", "O", "O", "O", "Ru", "O", "Ru", "O", "O", "O", "Ru", "O", "Ru", "O", "O", "O", "Ru", "O", "Ru"], "cartesian_positions_angstrom": [[0.918, 5.223, -14.221], [-0.377, 7.746, -14.126], [-0.983, 3.263, -14.091], [0.937, 3.233, -13.932], [-2.362, 5.675, -13.578], [0.957, 6.79, -13.105], [-2.7, 5.132, -12.24], [2.246, 5.613, -11.983], [-2.416, 3.81, -11.907], [1.292, 3.146, -11.761], [-0.039, 5.814, -11.464], [1.294, 5.601, -10.997], [-1.608, 6.344, -11.028], [1.646, 5.666, -9.717], [1.586, 2.305, -9.014], [1.594, 6.729, -8.783], [-0.023, 3.348, -8.795], [-0.007, 7.838, -8.751], [-1.603, 5.656, -7.318], [-0.006, -0.017, -7.238], [-0.004, 4.506, -7.235], [1.594, 5.633, -7.115], [1.599, 2.259, -5.666], [-0.0, 7.928, -5.607], [-1.605, 2.268, -5.584], [-0.005, 3.397, -5.608], [0.0, 0.0, -4.006], [-1.602, 5.665, -4.006], [0.0, 4.532, -4.006], [1.602, 5.665, -4.006], [1.602, 2.266, -2.403], [0.0, 7.931, -2.403], [1.602, 6.798, -2.403], [0.0, 3.399, -2.403], [3.205, 4.532, -0.801], [-1.602, 5.665, -0.801], [0.0, 4.532, -0.801], [1.602, 5.665, -0.801], [1.602, 2.266, 0.801], [0.0, 7.931, 0.801], [-1.602, 2.266, 0.801], [0.0, 3.399, 0.801], [0.0, 0.0, 2.403], [-1.602, 5.665, 2.403], [0.0, 4.532, 2.403], [1.602, 5.665, 2.403], [1.602, 2.266, 4.006], [0.0, 7.931, 4.006], [1.602, 6.798, 4.006], [0.0, 3.399, 4.006], [0.015, 0.002, 5.602], [-1.602, 5.683, 5.619], [-0.016, 4.534, 5.602], [1.602, 5.646, 5.614], [0.027, 7.939, 7.196], [-0.028, 3.407, 7.196], [1.602, 2.322, 7.218], [1.602, 6.76, 7.234], [1.602, 5.528, 8.785], [-3.11, 4.528, 8.849], [-0.095, 4.528, 8.848], [-1.602, 5.822, 8.864], [-0.28, 3.727, 10.028], [0.278, 8.259, 10.028], [1.601, 6.316, 10.198], [-1.603, 3.274, 10.504], [1.599, 2.498, 11.02], [-1.602, 3.299, 11.942], [0.371, 1.362, 12.055], [-0.373, 5.894, 12.057], [1.6, 5.859, 12.194], [1.6, 3.912, 12.375], [-1.603, 4.82, 13.23], [1.603, 5.676, 14.117], [0.357, 8.232, 14.33], [-0.361, 3.701, 14.338], [1.601, 3.673, 14.327], [-1.605, 6.222, 14.538], [-1.606, 2.604, 15.436], [1.616, 3.459, 16.268], [0.362, 6.005, 16.528], [-0.367, 1.494, 16.54], [-1.611, 5.989, 16.52], [-1.62, 4.009, 16.777], [1.609, 4.889, 17.559]]}}], "notes_on_the_results": {"notes": ["at hole barriers under 0.37 eV the Fermi level is inside r²SCAN's own valence band, whose holes may hold the barrier up", "in 1 of its 2 cells the two crystals have mixed, so the interface isn't abrupt: the barrier there is that of the mixed layer found, and not of the contact's own crystal and face, and the interface energy includes the heat of that reaction, as far as this thin cell and short search let it go", "the search could add or remove atoms at the chemical potentials given, as if from a reservoir, and the interface energy includes what that gained; had the two crystals been their only source, with pure elements left over, the same cells would give −0.74 J/m², or less if those elements reacted in turn"]}, "run_times": ["structure search with the learned potential PET-MAD, 5 runs (85 to 192 atoms): 733 to 1,449 s each on 16 vCPUs (AMD EPYC).", "r²SCAN relaxation in our DFT code, 2 runs (85 to 103 atoms): 158 to 207 s each on 16 vCPUs (Intel Xeon).", "r²SCAN single point in our DFT code (103 atoms): 426 s on 16 vCPUs (Intel Xeon).", "r²SCAN single point in our DFT code (85 atoms): 56 s on 16 vCPUs (AMD EPYC)."]}